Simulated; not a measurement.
{"material": "amorphous Ge₂₁Se₄₆S₃₃", "family": "selector and phase-change alloys", "design": {"base": "Se", "second": "Ge", "second_percent": 21, "third": "S", "third_percent": 33, "fourth": null, "fourth_percent": 0}, "nominal_atomic_percent": {"Ge": 21.0, "S": 33.0, "Se": 46.0}, "method": "One cell of this glass, which learned potentials quenched from the melt and DFT then relaxed. One cell's values scatter about the glass's. The melts were cooled under a load, which was chosen to bring six trial glasses near their measured densities. So fast a quench leaves more disorder than a real glass has, and the composition may really crystallise or unmix. VASP then calculated the cells in r²SCAN+rVV10 at one k-point, without spin. A cell counts as relaxed if no force is over 0.15 eV/Å. A learned potential proposes how the ions follow a strain or a field, and directions in which it slides are pinned. That can leave one cell's modulus a fifth too high. The moduli are Voigt's averages, an upper bound. Neighbours are counted within 0.4 Å of the sum of their covalent radii but not across four-membered rings, and their means are over the atoms. The mean bond length averages each kind of bond's median. The formation energy is from the elements' crystals and molecules, whose runs had their own cutoff and k-meshes, with no correction. The electrons' responses are plain r²SCAN's. The spectrum is of independent electrons on a finer mesh, with the empty bands raised by HSE06's shift. Tauc's line is fitted where α is 100,000 to 400,000 per cm. The index is at 1550 nm, from that spectrum alone. The index leaves out the defects' absorption, below the Tauc gap or under 0.25 eV in r²SCAN. A nearly gapless cell's index can be a fifth from the others'.", "check_against_measurements": {"summary": "Against measurements on chalcogenide films and glasses, this method's mean error, and its root-mean-square error in a change, were: density 3% low and 4% (32 cases, and 1 with no value); Young's modulus 14% low and 20% (32 cases); index 7% high and 11% (18 cases); dielectric constant κ 4% high and 24% (8 cases, and 2 with no value); Tauc gap 22% low and 29% (27 cases). Over amorphous materials of all sorts, they were 1% high and 2% for 50 bond lengths, and 1% high and 13% for 53 coordination numbers. Between like materials the Tauc gap did no better than predicting no change. There were too few cases to judge dielectric constant κ. No formation energy or thermal conductivity was compared.", "properties": {"density": {"bar": "met", "least_change_taken_as_resolved": "10%"}, "Young's modulus": {"bar": "missed, with an error in a change of 20%, against a bar of 13% and 44% for predicting no change", "least_change_taken_as_resolved": "22%"}, "refractive index": {"bar": "missed, with an error in a change of 11%, against a bar of 3.5% and 22% for predicting no change", "least_change_taken_as_resolved": "13%"}, "mean bond length": {"bar": "missed, with an error in a change of 2.7% among films, against a bar of 2% and 22% for predicting no change", "least_change_taken_as_resolved": "4%"}, "mean coordination number": {"bar": "missed, with an error in a change of 13% (15% among films), against a bar of 10% and 69% for predicting no change", "least_change_taken_as_resolved": "17%"}}, "failed": {"Tauc gap, between like materials": "an error in a change of 29%, against a bar of 9% and 24% for predicting no change"}}, "atoms_in_the_cell": {"Ge": 21, "S": 33, "Se": 46}, "density_g_per_cm3": 3.426, "youngs_modulus_gpa": 10.433, "mean_coordination": 2.42, "mean_bond_length_angstrom": 2.294, "formation_energy_ev_per_atom": -0.119, "static_dielectric_constant": 6.388, "refractive_index": 2.262, "tauc_gap_ev": 1.963, "bulk_modulus_gpa": 9.705, "shear_modulus_gpa": 3.95, "electronic_dielectric_constant": 5.119, "hse06_gap_between_levels_at_gamma_ev": 2.321, "failures": [], "structure_from_the_learned_potential": {"cubic_cell_side_angstrom": 14.392, "positions_angstrom": {"Ge": [[4.617, 12.811, 1.534], [11.84, 8.966, 7.662], [5.023, 11.246, 5.118], [11.24, 1.108, 7.006], [8.364, 3.456, 2.466], [3.217, 13.035, 12.455], [7.199, 10.929, 2.211], [4.125, 6.666, 2.122], [9.461, 10.259, 13.963], [12.518, 1.159, 3.773], [11.893, 12.278, 8.117], [10.37, 1.618, 10.098], [8.28, 7.69, 12.142], [1.457, 7.288, 12.781], [14.314, 3.959, 12.274], [2.631, 1.951, 11.905], [2.89, 9.598, 7.442], [7.195, 5.674, 0.698], [11.333, 2.582, 1.11], [1.947, 4.804, 4.203], [1.4, 10.078, 11.746]], "S": [[6.274, 9.733, 7.89], [5.369, 10.81, 0.944], [6.141, 2.21, 4.669], [1.201, 8.123, 7.31], [10.105, 6.486, 9.627], [12.314, 3.258, 2.999], [13.341, 10.572, 8.005], [1.351, 2.803, 13.524], [10.79, 11.984, 14.287], [6.082, 5.413, 8.604], [2.745, 3.485, 10.308], [13.927, 12.234, 13.093], [2.121, 11.567, 8.283], [12.6, 1.01, 0.19], [14.037, 11.371, 11.229], [9.84, 10.04, 7.485], [9.386, 1.661, 1.619], [9.413, 0.859, 8.238], [2.254, 12.778, 6.603], [8.778, 2.516, 11.415], [6.659, 9.149, 12.61], [3.492, 9.628, 5.341], [6.249, 6.148, 6.724], [10.436, 11.737, 6.474], [10.83, 7.514, 4.68], [3.438, 10.993, 11.628], [6.161, 7.417, 1.621], [12.224, 3.097, 12.346], [8.514, 7.739, 9.916], [1.083, 9.263, 13.79], [12.52, 7.917, 5.757], [8.744, 9.496, 1.533], [1.196, 4.75, 6.381]], "Se": [[11.067, 4.297, 13.893], [9.363, 5.524, 1.753], [3.604, 6.345, 13.023], [9.772, 5.925, 5.765], [10.382, 8.248, 13.126], [6.912, 10.029, 4.35], [12.753, 10.929, 0.019], [10.571, 0.399, 4.886], [2.835, 8.648, 2.041], [7.886, 13.19, 2.498], [0.148, 0.855, 4.93], [11.849, 3.465, 9.44], [10.647, 12.355, 10.197], [11.522, 14.237, 11.237], [4.549, 8.824, 8.982], [4.098, 5.787, 4.3], [1.503, 8.055, 10.531], [7.486, 3.665, 8.26], [11.95, 7.703, 9.685], [11.851, 3.377, 7.07], [12.635, 14.032, 1.936], [5.327, 13.981, 11.933], [2.386, 6.187, 7.481], [6.398, 14.312, 1.059], [2.6, 13.227, 0.365], [13.918, 6.056, 13.302], [13.119, 14.264, 7.792], [3.321, 5.05, 0.552], [2.857, 0.395, 7.216], [6.492, 0.375, 5.812], [1.67, 14.303, 11.182], [7.334, 5.595, 12.727], [3.928, 12.937, 3.812], [8.007, 7.43, 6.504], [0.519, 3.547, 9.989], [7.966, 3.484, 4.815], [7.001, 2.369, 10.113], [4.778, 1.645, 12.915], [0.325, 5.955, 2.849], [5.172, 0.601, 7.752], [1.104, 8.042, 3.523], [1.234, 1.215, 2.842], [7.823, 11.02, 12.439], [5.759, 11.814, 7.394], [2.876, 2.751, 3.424], [6.279, 3.605, 1.36]]}}, "structure_relaxed_by_dft": {"cubic_cell_side_angstrom": 14.443, "positions_angstrom": {"Ge": [[4.604, 12.905, 1.546], [11.894, 9.034, 7.723], [5.073, 11.254, 5.099], [11.357, 1.103, 7.014], [8.387, 3.405, 2.525], [3.233, 13.138, 12.533], [7.173, 10.988, 2.179], [4.177, 6.651, 2.141], [9.37, 10.352, 13.847], [12.605, 1.11, 3.774], [11.978, 12.351, 8.153], [10.459, 1.687, 10.081], [8.238, 7.668, 12.192], [1.438, 7.376, 12.845], [14.334, 4.017, 12.343], [2.609, 2.003, 12.018], [2.936, 9.572, 7.434], [7.247, 5.65, 0.749], [11.369, 2.558, 1.135], [1.963, 4.817, 4.22], [1.421, 10.168, 11.766]], "S": [[6.312, 9.715, 7.835], [5.358, 10.914, 0.888], [6.131, 2.126, 4.681], [1.217, 8.121, 7.334], [10.153, 6.56, 9.68], [12.401, 3.218, 3.023], [13.43, 10.633, 8.023], [1.305, 2.872, 13.626], [10.686, 12.125, 14.054], [6.111, 5.414, 8.644], [2.734, 3.525, 10.396], [13.927, 12.345, 13.053], [2.234, 11.548, 8.326], [12.649, 0.989, 0.211], [14.129, 11.482, 11.194], [9.902, 10.12, 7.592], [9.43, 1.608, 1.69], [9.508, 0.874, 8.241], [2.29, 12.765, 6.654], [8.863, 2.561, 11.423], [6.565, 9.083, 12.645], [3.518, 9.641, 5.324], [6.268, 6.164, 6.779], [10.477, 11.805, 6.548], [10.933, 7.435, 4.773], [3.467, 11.093, 11.697], [6.225, 7.406, 1.669], [12.244, 3.149, 12.399], [8.489, 7.713, 9.962], [1.009, 9.374, 13.809], [12.582, 7.846, 5.893], [8.742, 9.616, 1.413], [1.234, 4.762, 6.405]], "Se": [[11.083, 4.288, 13.981], [9.396, 5.478, 1.838], [3.587, 6.429, 13.124], [9.834, 5.863, 5.847], [10.338, 8.299, 13.14], [6.898, 9.972, 4.272], [12.652, 11.093, 14.32], [10.647, 0.384, 4.907], [2.833, 8.599, 1.978], [7.759, 13.241, 2.678], [0.199, 0.727, 4.921], [11.878, 3.555, 9.404], [10.815, 12.492, 10.269], [11.737, 14.426, 11.192], [4.601, 8.843, 8.985], [4.112, 5.822, 4.344], [1.564, 8.118, 10.58], [7.473, 3.628, 8.287], [11.966, 7.84, 9.788], [11.935, 3.377, 7.028], [12.59, 14.035, 1.933], [5.319, 14.145, 12.012], [2.416, 6.203, 7.514], [6.429, 14.386, 1.123], [2.584, 13.343, 0.376], [13.935, 6.147, 13.33], [13.247, 14.31, 7.783], [3.384, 5.044, 0.553], [2.901, 0.347, 7.238], [6.531, 0.351, 5.913], [1.651, 14.4, 11.282], [7.386, 5.549, 12.822], [3.964, 12.979, 3.838], [8.081, 7.389, 6.553], [0.518, 3.585, 10.064], [7.889, 3.495, 4.859], [7.083, 2.297, 10.135], [4.737, 1.721, 13.073], [0.33, 5.945, 2.869], [5.173, 0.633, 7.82], [1.15, 8.026, 3.529], [1.286, 1.191, 2.851], [7.673, 10.965, 12.304], [5.841, 11.813, 7.342], [2.911, 2.757, 3.439], [6.304, 3.58, 1.385]]}}, "run_times": ["melt and quench on a learned NEP in LAMMPS, and an anneal on PET-MAD-S 1.6, 6 runs (100 atoms): 739 to 823 s each on 4 vCPUs (Intel Xeon).", "r²SCAN+rVV10 relaxation in VASP, 6 runs (100 atoms): 547 to 1,939 s each on 16 vCPUs (AMD EPYC).", "r²SCAN response to a field in VASP, 4 runs (100 atoms): 1,696 to 2,679 s each on 16 vCPUs (AMD EPYC).", "r²SCAN+rVV10 force constants in VASP, 4 runs (100 atoms): 680 to 751 s each on 16 vCPUs (AMD EPYC).", "r²SCAN+rVV10 elastic constants in VASP, 6 runs (100 atoms): 1,121 to 1,909 s each on 16 vCPUs (AMD EPYC, Intel Xeon).", "HSE06 levels in VASP, 4 runs (100 atoms): 181 to 259 s each on 16 vCPUs (AMD EPYC, Intel Xeon).", "r²SCAN optical spectrum in VASP, 4 runs (100 atoms): 698 to 870 s each on 16 vCPUs (AMD EPYC)."]}